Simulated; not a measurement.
{"formula": "C18H26K2N2O4S4", "space_group": "P-1", "property": "relaxed structure and formation energy", "method": {"name": "r²SCAN+rVV10", "program": "dft", "known_error": "On molecular and organic crystals with hydrogen in our tests, none with a Hubbard U, it put 14 formation energies 0.1 eV per atom below their measured enthalpies, and made volumes 5% too small, on average. Its competing phases and elements may have used one too. Put on one zero, their energies agreed within 0.13 meV per atom in nine of ten, but about one magnetic run in fifty ended in another state."}, "notes": ["The hull is built from a list of measured and predicted phases of these elements, in the same method. Most of those were relaxed by a learned potential and then loosely by DFT, which in a few left the potential's cell as it was.", "The formation energy leaves out zero-point energy, which matters with so much hydrogen.", "An organic compound can lie far above the hull and still keep, since its bonds change only over high barriers.", "The groups are judged by their atoms' distances, and leave out bonds to metals.", "A label such as C1 counts that element's sites, in the structure's order.", "The formation energy is relative to bcc K, graphite, O₂ molecules, N₂ molecules, H₂ molecules and orthorhombic S₈.", "Our list of phases has no other structure of this formula, so none was compared.", "The gap in r²SCAN+rVV10 is typically 20 to 30% too narrow, by our tests."], "structure": {"cell": {"a": 6.333, "b": 7.98, "c": 12.025, "alpha": 102.23, "beta": 102.98, "gamma": 92.35}, "sites": [["K", "2i", 0.0852, 0.1778, 0.4068], ["C", "2i", 0.0129, 0.1233, 0.8259], ["C", "2i", 0.0903, 0.7952, 0.8654], ["C", "2i", 0.1142, 0.1442, 0.1378], ["C", "2i", 0.124, 0.6182, 0.888], ["C", "2i", 0.1526, 0.9812, 0.1567], ["C", "2i", 0.2163, 0.063, 0.828], ["C", "2i", 0.2553, 0.9005, 0.8483], ["C", "2i", 0.3383, 0.4711, 0.7554], ["C", "2i", 0.4951, 0.4282, 0.0326], ["O", "2i", 0.2807, 0.0052, 0.5639], ["O", "2i", 0.4746, 0.7033, 0.5418], ["N", "2i", 0.3237, 0.5493, 0.8649], ["H", "2i", 0.0164, 0.4699, 0.1646], ["H", "2i", 0.0187, 0.7516, 0.1923], ["H", "2i", 0.1306, 0.6232, 0.9806], ["H", "2i", 0.2442, 0.2269, 0.1266], ["H", "2i", 0.3119, 0.9348, 0.1595], ["H", "2i", 0.343, 0.1418, 0.8104], ["H", "2i", 0.3758, 0.1012, 0.6178], ["H", "2i", 0.3669, 0.9054, 0.5585], ["H", "2i", 0.343, 0.4258, 0.0604], ["H", "2i", 0.4131, 0.853, 0.8474], ["H", "2i", 0.3861, 0.621, 0.5658], ["H", "2i", 0.4519, 0.6622, 0.4564], ["H", "2i", 0.4968, 0.6952, 0.0256], ["S", "2i", 0.1248, 0.4709, 0.6393], ["S", "2i", 0.4293, 0.624, 0.2627]], "relaxed_in": "r²SCAN+rVV10", "before_relaxation": {"source": "a measured one from the Crystallography Open Database", "space_group": "P-1", "cell": {"a": 6.428, "b": 8.068, "c": 12.12, "alpha": 101.83, "beta": 104.09, "gamma": 92.11}, "sites": [["K", "2i", 0.0837, 0.1828, 0.4102], ["C", "2i", 0.01, 0.1176, 0.8255], ["C", "2i", 0.0884, 0.7918, 0.8637], ["C", "2i", 0.1144, 0.1493, 0.1425], ["C", "2i", 0.1226, 0.6157, 0.8852], ["C", "2i", 0.1538, 0.9876, 0.1612], ["C", "2i", 0.2114, 0.0595, 0.8306], ["C", "2i", 0.2509, 0.8983, 0.8506], ["C", "2i", 0.3368, 0.4713, 0.7573], ["C", "2i", 0.4976, 0.4273, 0.032], ["O", "2i", 0.2777, 0.0059, 0.5658], ["O", "2i", 0.4772, 0.7053, 0.5397], ["N", "2i", 0.3217, 0.549, 0.8646], ["H", "2i", 0.0007, 0.4635, 0.1657], ["H", "2i", 0.0133, 0.7622, 0.1801], ["H", "2i", 0.1221, 0.6173, 0.967], ["H", "2i", 0.2295, 0.2203, 0.1263], ["H", "2i", 0.2955, 0.943, 0.1572], ["H", "2i", 0.3329, 0.138, 0.8276], ["H", "2i", 0.347, 0.089, 0.617], ["H", "2i", 0.356, 0.925, 0.565], ["H", "2i", 0.3608, 0.422, 0.0555], ["H", "2i", 0.4001, 0.8618, 0.8605], ["H", "2i", 0.411, 0.636, 0.565], ["H", "2i", 0.449, 0.671, 0.467], ["H", "2i", 0.4968, 0.6821, 0.0215], ["S", "2i", 0.1251, 0.4714, 0.6398], ["S", "2i", 0.4342, 0.623, 0.2582]]}}, "values": {"formation_energy_eV_per_atom": -0.327, "energy_above_hull_meV_per_atom": 121, "cohesive_energy_eV_per_atom": 4.52, "band_gap_eV": 2.98, "gap_is_direct": true, "least_direct_gap_eV": 2.98, "density_g_per_cm3": 1.56, "volume_Å3_per_atom": 10.29, "magnetic_order": "none", "covalent_groups_of_non_metals_per_formula_unit": {"C18H18N2S4": 1, "H2O": 4}, "dimensions_of_bonding": 2, "is_polar": false, "nearest_neighbours_Å": {"O–H": 0.97, "C–H": 1.08, "C–N": 1.36, "C–C": 1.39, "C–S": 1.71, "K–O": 2.68}, "neighbours": {"K": "3 O (1 at 2.68, 1 at 2.80 and 1 at 2.82 Å), 2 S at 3.20 and 3.25 Å and 6 C at 3.20 to 3.27 Å", "C1, C3 and C5": "1 H at 1.08 Å, 2 C at 1.39 to 1.40 Å (C–C–C 119 to 121°) and 1 K at 3.20 to 3.24 Å", "C2": "3 C (1 at 1.39, 1 at 1.40 and 1 at 1.51 Å)", "C4 and C9": "2 H at 1.09 to 1.10 Å (108 to 109° apart), 1 N at 1.46 Å and 1 C at 1.51 to 1.53 Å (N–C–C 112 to 115°)", "C6 and C7": "1 H at 1.08 Å and 2 C at 1.39 Å (C–C–C 120°)", "C8": "1 N at 1.36 Å and 2 S at 1.71 and 1.72 Å", "O1": "2 H at 0.97 and 0.98 Å (107° apart) and 2 K at 2.68 and 2.82 Å (K–O–K 100°)", "O2": "2 H at 0.98 Å (105° apart) and 1 K at 2.80 Å", "N": "3 C (1 at 1.36 and 2 at 1.46 Å)", "H1, H2, H3, H4, H5, H6, H9, H10 and H13": "1 C at 1.08 to 1.10 Å", "H7, H11 and H12": "1 O at 0.97 to 0.98 Å, facing 1 S at 2.25 to 2.46 Å (O–H···S 167 to 170°)", "H8": "1 O at 0.98 Å, facing 1 O at 1.77 Å (O–H···O 169°)", "S1": "1 C at 1.71 Å and 2 K at 3.20 and 3.25 Å", "S2": "1 C at 1.72 Å"}, "lowest_mixture_of_other_formulas": [{"formula": "C", "share_of_atoms": 0.286}, {"formula": "H2O", "space_group": "R-3", "share_of_atoms": 0.214, "formation_energy_eV_per_atom": -1.067, "structure_is_from": "the Materials Project"}, {"formula": "CH4", "space_group": "I-43m", "share_of_atoms": 0.179, "formation_energy_eV_per_atom": -0.258, "structure_is_from": "the Materials Project"}, {"formula": "(NH4)2S", "space_group": "Fm-3m", "share_of_atoms": 0.147, "formation_energy_eV_per_atom": -0.377, "structure_is_from": "OQMD"}, {"formula": "KSH", "space_group": "P2_1/m", "share_of_atoms": 0.107, "formation_energy_eV_per_atom": -0.92, "structure_is_from": "the Materials Project"}, {"formula": "(NH4)2S5", "space_group": "P2_1/c", "share_of_atoms": 0.067, "formation_energy_eV_per_atom": -0.3, "structure_is_from": "the Materials Project"}], "energy_above_that_mixture_meV_per_atom": 121}, "measured": ["Measured at 100 K: a = 6.428 Å, b = 8.068 Å, c = 12.120 Å, α = 101.83°, β = 104.09° and γ = 92.11° (CrystEngComm, 2009; COD 7201269). The relaxed volume is 3.0% smaller. In the measured cell, the relaxed fractional coordinates put every atom but H within 0.07 Å of its measured place, and every H within 0.24 Å. A measured place of H is often rough, above all where it was found with X-rays, which hardly see H and put it too near the atom that it is bonded to."], "notes_on_the_results": {"notes": ["DFT reaches this structure both by itself and after a learned potential has taken the relaxation's first steps. No distortion of lower symmetry was looked for, except any that an order of spins or orbitals brings, so the crystal may be unstable against one.", "The strongest bonds, judged by their lengths, form layers, and the shortest contact between those is O–H at 1.77 Å. Between atoms other than H it is O–O at 2.74 Å.", "No moments survive from a start with parallel spins.", "The band gap is direct, at the zone-boundary point k = (0.5, 0, −0.5). The valence bands are as high at the zone-boundary point k = (0.5, 0.5, −0.5), to within 0.01 eV. Here k is in the reciprocal axes of the conventional cell."]}, "run_times": {"relaxation_and_ground_state": ["The learned potential PET-MAD, first guess at the structure, which DFT may not use (56 atoms): 31 s on 4 vCPUs (AMD EPYC).", "r²SCAN+rVV10 single point, 2 runs (56 atoms, 20 k-points, spin-polarised): 12 to 17 s each on 16 vCPUs (AMD EPYC).", "r²SCAN+rVV10 relaxation, 4 runs (56 atoms): from 18 s (12 k-points, 8 steps) to 29 s (20 k-points, 12 steps) on 16 vCPUs (AMD EPYC), summing to 95 s.", "r²SCAN+rVV10 single point with band energies, 3 runs (56 atoms, 20 k-points): from 16 s (bands at 45 k-points) to 36 s (bands at 105 k-points) on 16 vCPUs (AMD EPYC), summing to 72 s.", "Together these used 54 vCPU-minutes."]}}